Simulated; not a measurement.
{"formula": "Ti2Co3Ni3", "space_group": "Pmmm", "property": "magnetic ground state among collinear orders", "method": {"name": "r²SCAN", "program": "dft", "known_error": "On metals of V to Ni other than oxides and halides in our tests, it told rightly whether a magnet has a net moment or is an antiferromagnet in 82 of 96, made strong magnets' net moments 14% too large on average, and gave moments to 13 of 22 that have no magnetic order. Its competing phases and elements may have used any of our builds. Put on one zero, their energies agreed within 0.13 meV per atom in nine of ten, but about one magnetic run in fifty ended in another state."}, "notes": ["The moments are spins alone, and a site's is that within a sphere whose radius is about 0.4 of its atom's shortest bond.", "A label such as Co1 counts that element's sites, in the structure's order.", "Moments that are too large can reverse the polarisation's sign, as they do in iron.", "r²SCAN puts the magnetic metals Cr, Fe and Co too low in energy beside many of their compounds, so one that has been made can seem unstable, most of all where that element is among its competing phases.", "In our tests r²SCAN made most magnetic metals' net moments too large, a few by over half. A weak moment can be several times too large, and even a large one may not be real."], "caution": "Some of these results are doubtful; see the notes after them.", "structure": {"cell": {"a": 3.59, "b": 3.535, "c": 7.217}, "sites": [["Ti", "2q", 0, 0, 0.2467], ["Co", "1b", 0.5, 0, 0], ["Co", "2t", 0.5, 0.5, 0.2478], ["Ni", "1d", 0.5, 0, 0.5], ["Ni", "1e", 0, 0.5, 0], ["Ni", "1g", 0, 0.5, 0.5]], "relaxed_in": "r²SCAN", "starting_structure": "a calculated one from the Alexandria database"}, "values": {"magnetic_order": "ferromagnetic", "kind_of_order_is_decided_in_this_method": true, "net_moment_μB_per_formula_unit": 2.63, "magnetisation_T": 0.33, "site_moments_μB": {"Ti": -0.43, "Co1": 1.26, "Co2": 1.19, "Ni1": 0.25, "Ni2": 0.11, "Ni3": 0.21}, "spin_polarisation_at_fermi_level_percent": -79, "list_of_orders": [{"order": "parallel spins", "energy_meV_per_magnetic_atom": 0}, {"order": "spins opposed in none of the Co1–Co2 pairs at 2.52 Å, none of the Co2–Co2 pairs at 3.58 Å and all at 3.64 Å", "energy_meV_per_magnetic_atom": 18.3}, {"order": "spins opposed in none of the Co1–Co2 pairs at 2.52 Å, 2/3 of the Co2–Co2 pairs at 3.58 Å and none at 3.64 Å", "energy_meV_per_magnetic_atom": 100}, {"order": "spins opposed in all of the Co1–Co2 pairs at 2.52 Å, 2/3 of the Co2–Co2 pairs at 3.58 Å and all at 3.64 Å (0.9 μB on Co)", "energy_meV_per_magnetic_atom": 180}]}, "ground_state": {"method": "r²SCAN", "program": "dft", "energy_above_hull_meV_per_atom": 22}, "notes_on_the_results": {"notes": ["By their coarse meshes of k-points, the list's energies can be several meV off.", "The polarisation is averaged over about 0.1 eV, and is negative since it favours the minority spin.", "The opposed moments on Ti are too small to count in the order's name, and over 0.5 μB they would make it ferrimagnetic.", "This is the lowest state found from 18 collinear starts. The list's distances and energies, per Co, are from rougher runs with fewer k-points, on the structure relaxed from parallel spins. With the two compared states relaxed and with the full k-points, the best other state lies 18.5 meV per Co higher. The list leaves out further states, from +101 up."]}}